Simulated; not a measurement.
{"formula": "VCo3Ni12", "space_group": "P4/mmm", "property": "relaxed structure and formation energy", "method": {"name": "r²SCAN", "program": "dft", "known_error": "On magnetic metals in our tests, it missed measured formation enthalpies by 0.08 eV per atom and volumes by 2% on average. Its competing phases and elements may have used any of our builds. Put on one zero, their energies agreed within 0.13 meV per atom in nine of ten, but about one magnetic run in fifty ended in another state."}, "notes": ["A learned potential took the relaxation's first steps, and DFT finished it. No distortion of lower symmetry was looked for, except any that an order of spins or orbitals brings, so the crystal may be unstable against one.", "The hull is built from a list of measured and predicted phases of these elements, in the same method. Most of those were relaxed by a learned potential and then loosely by DFT, which in a few left the potential's cell as it was.", "In our tests the cohesive energies of 22 transition metals missed by 0.4 eV per atom on average, and a compound carries its elements' errors in proportion.", "The states at the Fermi level are averaged over about 0.1 eV.", "A label such as Co1 counts that element's sites, in the structure's order.", "The formation energy is relative to bcc V, ferromagnetic fcc Co (lower in r²SCAN than its usual form) and ferromagnetic fcc Ni.", "Our list of phases has no other structure of this formula, so none was compared.", "r²SCAN puts the magnetic metals Cr, Fe and Co too low in energy beside many of their compounds, so one that has been made can seem unstable, most of all where that element is among its competing phases. In our tests, the formation energies of CoSb, Co₂P, Zr₂Co, HfCo₂, FeGe, FeSi and Cr₃Si lay about 0.1 to 0.2 eV per atom above measured ones, but those of Pt's alloys with Cr or Fe (CrPt₃, FePt, FePt₃ and Fe₃Pt) lay about as far below.", "r²SCAN can give a metal moments that are too large, or that the real one lacks, and can choose the wrong order."], "caution": "Some of these results are doubtful; see the notes after them.", "structure": {"cell": {"a": 3.499, "c": 14.013}, "sites": [["V", "1a", 0, 0, 0], ["Co", "1b", 0, 0, 0.5], ["Co", "2g", 0, 0, 0.2525], ["Ni", "1c", 0.5, 0.5, 0], ["Ni", "1d", 0.5, 0.5, 0.5], ["Ni", "2h", 0.5, 0.5, 0.2503], ["Ni", "4i", 0, 0.5, 0.125], ["Ni", "4i", 0, 0.5, 0.3758]], "relaxed_in": "r²SCAN", "before_relaxation": {"source": "a calculated one from the Alexandria database", "space_group": "P4/mmm", "cell": {"a": 3.53, "c": 14.119}, "sites": [["V", "1a", 0, 0, 0], ["Co", "1b", 0, 0, 0.5], ["Co", "2g", 0, 0, 0.2536], ["Ni", "1c", 0.5, 0.5, 0], ["Ni", "1d", 0.5, 0.5, 0.5], ["Ni", "2h", 0.5, 0.5, 0.2507], ["Ni", "4i", 0, 0.5, 0.1253], ["Ni", "4i", 0, 0.5, 0.3756]]}}, "values": {"formation_energy_eV_per_atom": -0.032, "energy_above_hull_meV_per_atom": 34, "cohesive_energy_eV_per_atom": 4.7, "band_gap_eV": 0.0, "states_at_fermi_level_per_eV_per_atom": 1.15, "unenhanced_sommerfeld_coefficient_mJ_per_K2_per_mol_of_atoms": 2.72, "density_g_per_cm3": 9.02, "volume_Å3_per_atom": 10.72, "magnetic_order": "antiferromagnetic", "kind_of_order_is_decided_in_this_method": false, "net_moment_μB_per_formula_unit": 0.0, "dimensions_of_bonding": 3, "is_polar": false, "nearest_neighbours_Å": {"Co–Ni": 2.46, "Ni–Ni": 2.47, "V–Ni": 2.47}, "neighbours": {"V": "12 Ni (4 at 2.47 and 8 at 2.48 Å) [cuboctahedron]", "Co1 and Co2": "12 Ni at 2.46 to 2.50 Å [cuboctahedron]", "Ni1": "4 V at 2.47 Å and 8 Ni at 2.48 Å [cuboctahedron]", "Ni2, Ni3 and Ni5": "8 Ni at 2.47 to 2.48 Å and 4 Co at 2.46 to 2.47 Å [cuboctahedron]", "Ni4": "8 Ni (4 at 2.47 and 4 at 2.48 Å), 2 V at 2.48 Å and 2 Co at 2.50 Å [cuboctahedron]"}, "shortest_distances_of_other_pairs_Å": {"Co–Co": 3.47, "V–V": 3.5, "V–Co": 3.54}, "lowest_mixture_of_other_formulas": [{"formula": "CoNi8", "space_group": "I4/mmm", "share_of_atoms": 0.482, "formation_energy_eV_per_atom": -0.007, "structure_is_from": "Alexandria"}, {"formula": "CoNi", "space_group": "Pmma", "share_of_atoms": 0.268, "formation_energy_eV_per_atom": -0.024, "structure_is_from": "our own calculations"}, {"formula": "VNi3", "space_group": "I4/mmm", "share_of_atoms": 0.25, "formation_energy_eV_per_atom": -0.223, "structure_is_from": "the Materials Project"}], "energy_above_that_mixture_meV_per_atom": 34}, "notes_on_the_results": {"notes": ["The magnetic order is undecided, since the lowest states are too close to rank with confidence."]}, "run_times": {"relaxation_and_ground_state": ["The learned potential PET-OMat, first guess at the structure, which DFT may not use (16 atoms): 6 s on 4 vCPUs (AMD EPYC).", "r²SCAN single point, 17 runs (16 atoms): from 20 s (256 k-points, light settings) to 2.1 min (256 k-points, spin-polarised, light settings) on 4 vCPUs (Intel Xeon), summing to 18 min.", "r²SCAN single point, 21 runs (spin-polarised): from 32 s (32 atoms, 128 k-points, light settings) to 3.5 min (32 atoms, 784 k-points) on 16 vCPUs (Intel Xeon), summing to 23 min.", "r²SCAN relaxation, 3 runs (spin-polarised): from 44 s (16 atoms, 256 k-points, 5 steps) to 3.6 min (32 atoms, 784 k-points, 4 steps) on 16 vCPUs (Intel Xeon), summing to 5.5 min.", "r²SCAN single point, 7 runs (32 atoms, 128 k-points, spin-polarised, light settings): 2.8 to 11 min each on 16 vCPUs, summing to 33 min.", "r²SCAN single point with band energies (32 atoms, 576 k-points, bands at 96 k-points, spin-polarised): 6.4 min on 16 vCPUs (Intel Xeon).", "Together these used 19 vCPU-hours."]}}